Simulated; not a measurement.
{"formula": "Ce3Al", "space_group": "P6_3/mmc", "property": "relaxed structure and ground state", "method": {"name": "r²SCANh", "program": "dft", "in_general": "The crystal is relaxed with density functional theory in a plane-wave PAW code, using r²SCANh, a hybrid of r²SCAN with a tenth of exact exchange, with spin. DFT starts from a learned potential's guess (PET-MAD or PET-OMat) where that lies near the starting structure, and from the starting structure too where the guess goes far. A few collinear magnetic orders are tried wherever a moment survives, and the relaxation keeps the starting symmetry unless such an order lowers it. All this is at 0 K, for perfectly ordered crystals, without zero-point energy, spin–orbit coupling, a Hubbard U or long-range dispersion forces. Here r²SCAN relaxes each crystal first and searches its magnetic orders. r²SCANh then relaxes it again on a coarser k-mesh, and its energy is corrected to the usual mesh by the change that r²SCAN shows between the two. That leaves an error of about 2 meV per atom in an insulator, and up to 20 in a metal. Where both functionals give a crystal no moments and a gap of over 0.15 eV, and r²SCAN shows that the coarser mesh displaces its structure, that is corrected in the same way.", "caveats": ["Elemental Ce has several states of the f electrons in r²SCANh, and we haven't checked that the lowest is found. So a formation energy is less sure than usual."]}, "notes": ["Ce's 4f electrons are in the valence. Functionals often place such levels poorly, and we haven't tested r²SCANh on them.", "r²SCANh began from r²SCAN's result, and ran on a coarser k-mesh. Its energy is corrected to the usual mesh by the change that r²SCAN shows between the two, which in a metal leaves it uncertain by 5 to 20 meV per atom.", "Elemental Ce has several states of the f electrons in r²SCANh, and we haven't checked that the lowest is found. So a formation energy is less sure than usual."], "structure": {"cell": {"a": 7.111, "c": 5.44}, "sites": [["Ce", "6h", 0.8192, 0.6384, 0.25], ["Al", "2c", "1/3", "2/3", 0.25]], "relaxed_in": "r²SCANh", "starting_structure": "a measured one from the Crystallography Open Database", "before_relaxation": {"space_group": "P6_3/mmc", "cell": {"a": 7.043, "c": 5.451}, "sites": [["Ce", "6h", 0.8238, 0.6476, 0.25], ["Al", "2c", "1/3", "2/3", 0.25]]}}, "values": {"volume_Å3_per_atom": 29.78, "density_g_per_cm3": 6.24, "formation_energy_eV_per_atom": -0.348, "band_gap_eV": 0.0, "magnetic_order": "ferromagnetic", "net_spin_moment_μB_per_formula_unit": 4.4, "largest_atomic_spin_moment_μB": 1.24}, "measured": ["Measured at an unlisted temperature: a = 7.043 Å and c = 5.451 Å (Havinga, Journal of the Less-Common Metals 41, 241, 1975; COD 1540060). The relaxed volume is 1.7% larger. In the measured cell, the relaxed fractional coordinates put every atom within 0.06 Å of its measured place."], "notes_on_the_results": {"notes": ["Relaxed Ce₃Al: space group P6_3/mmc, 8 atoms in the primitive cell, 29.78 Å³ per atom, 6.24 g/cm³", "Neighbours: Ce has 8 Ce (2 at 3.25, 4 at 3.52 and 2 at 3.86 Å) and 4 Al (2 at 3.31 and 2 at 3.56 Å) [anticuboctahedron]. Al has 12 Ce (6 at 3.31 and 6 at 3.56 Å) [anticuboctahedron].", "DFT ends in this structure both from the starting structure and from a learned potential's guess. Those two relaxations were in r²SCAN, from whose result r²SCANh went on.", "Formation energy: −0.348 eV per atom, from double hcp Ce (space group P6_3/mmc, ferrimagnetic in the lowest state that our search found in r²SCANh; r²SCANh puts this form 228 meV per atom lower than fcc Ce) and fcc Al (space group Fm-3m).", "Magnetism: ferromagnetic, with a net moment of 4.40 μB per formula unit (μ₀M = 0.430 T). The moments within atomic spheres, whose radii are about 0.4 of each atom's shortest bond and so grow with it, are Ce 1.24, Al −0.07 μB. r²SCAN searched the magnetic orders from 15 collinear starts, and its best with opposed spins was then relaxed in r²SCANh too. In r²SCANh that lies 37 meV per Ce above parallel spins, give or take 27 on these k-meshes. In r²SCAN itself, the best order with opposed spins lies 1.1 meV per Ce below parallel spins.", "The d or f electrons can settle in several states. Started with a U on them, they end 53 meV per atom lower than from the usual start, before r²SCANh moves any atom, and that state is given. The U itself isn't in the result.", "r²SCAN had relaxed the crystal to 26.43 Å³ per atom.", "Band gap (r²SCANh): none, so it is a metal."]}, "run_times": {"this_calculation": ["r²SCAN single point, 26 runs: from 10 s (8 atoms, 189 k-points, light settings) to 7.0 min (16 atoms, 126 k-points, spin-polarised, light settings) on 4 vCPUs, summing to 57 min.", "r²SCAN single point, 2 runs (16 atoms, spin-polarised): 44 s (240 k-points) and 52 s (144 k-points, light settings) on 16 vCPUs (AMD EPYC).", "r²SCAN relaxation (8 atoms, 252 k-points, spin-polarised, 7 steps): 2.9 min on 16 vCPUs (Intel Xeon).", "r²SCAN relaxation, 3 runs (spin-polarised): from 61 s (8 atoms, 80 k-points, 5 steps) to 6.3 min (16 atoms, 144 k-points, 6 steps) on 4 vCPUs, summing to 9.1 min.", "r²SCANh single point, 4 runs (spin-polarised): from 1.8 min (8 atoms, 96 k-points) to 47 min (16 atoms, 48 k-points) on 16 vCPUs, summing to 1.7 h.", "PBEsol+U single point, with its SCF unconverged, 2 runs (16 atoms, 9 k-points, spin-polarised): 63 to 80 s each on 4 vCPUs (AMD EPYC).", "PBEsol+U single point, 4 runs (spin-polarised): from 6 s (8 atoms, 3×3×3 k-mesh) to 3.8 min (16 atoms, 9 k-points) on 4 vCPUs (AMD EPYC), summing to 4.2 min.", "PBEsol+U search for the lowest filling of the orbitals, 2 runs (spin-polarised, light settings): 20 s (8 atoms, 3×3×3 k-mesh) and 1.8 min (16 atoms, 9 k-points) on 4 vCPUs (AMD EPYC).", "r²SCANh relaxation, 2 runs (spin-polarised): 11 min (8 atoms, 96 k-points, 4 steps) and 71 min (16 atoms, 48 k-points, 5 steps) on 16 vCPUs.", "Together these used 55 vCPU-hours."]}}